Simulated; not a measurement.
{"material": "amorphous Al₀.₇P₀.₃O₁.₃₁N₀.₃₃ on GaN", "family": "amorphous insulators on GaN and silicon carbide", "design": {"channel": "GaN", "host": "Al", "guest": "P", "share": 0.3, "nitrogen": 0.2}, "what": "one periodic stack of amorphous Al₀.₇P₀.₃O₁.₃₁N₀.₃₃ and GaN(0001), with two interfaces", "formula": "Al35Ga120H18N138O72P15", "method": "Quenched from the melt with the learned potential PET-MAD, and partly relaxed in r²SCAN with the channel's inner planes held. The barriers use this stack's line-up, HSE06 edges for the channel, and dielectric-dependent PBE0 edges for the vibrating glass. The channel is two mirrored halves, whose backs are capped with hydrogen and face each other across a gap.", "check_against_measurements": {"summary": "Barriers for holes were compared with 18 photoemission values from three groups, mostly of simple oxides on GaN. A change of insulator within one group's values was 0.63 eV off, against 1.03 eV for predicting no change, but among the metal oxides alone it was hardly better than predicting no change. Barriers for electrons failed the same check (1.6 eV off, no better than no change), and oxynitrides, the interface's own dipole and the other properties are unchecked.", "properties": {"barrier for holes": {"bar": "missed, with an error in a change of 0.63 eV, where 0.5 was allowed and predicting no change gives 1.03", "least_change_taken_as_resolved": "0.65 eV"}}, "failed": {"barrier for electrons": "an error in a change of 1.63 eV, against a bar of 0.50 and 1.60 for predicting no change"}}, "known_limit": "Against 12 measured cases on GaN and SiC, ten of this method's conduction edges were within about 0.8 eV, as often high as low. MgO's was about 3 eV too low, and that of an oxide of Al and Ti 1.5 eV too high. So a change in the barrier for electrons between insulators was no better than predicting none.", "caveats": ["By our own rule, a cell is partly crystallised if its cations' strongest Bragg peak is over half a perfect crystal's. Glassy ones have 0.15 to 0.4 of it, and some lie between.", "The hybrid's gaps of these glasses can miss those of real films by about 2 eV either way. Silica's is 9.9 eV against a measured 8.9 (Afanas'ev and Stesmans, 2000), and MgO's barriers on GaN are 2.3 eV for holes and 0.1 for electrons, against a measured 1.2 and 2.8 (Supardan and colleagues, 2019)."], "against_photoemission": "This very pair wasn't compared. In the check's Al₂O₃ on GaN, the insulator's conduction edge over the channel's valence edge is 0.13 eV above the median of 3 series of measurements (whose values span 0.8 eV), and the barrier for holes is within 0.1 eV of the median of 2 series of measurements (whose values span 0.8 eV). Nitrogen moves the valence edge, and this design may miss by another amount.", "quench_ps": 13.8, "partly_crystallised": false, "strongest_bragg_peak_of_the_cations": 0.25, "barriers_ev": {"electrons": 2.989, "holes": 0.653}, "r2scan_gap_at_one_k_point_ev": 0.156, "largest_force_left_ev_angstrom": 0.078, "structure_from_learned_potential": {"lattice_angstrom": [[9.567, 5.524, 0.0], [-9.567, 5.524, 0.0], [0.0, 0.0, 47.806]], "sites_fractional": [["Ga", 0.0069, 0.505, 0.5841], ["Ga", 0.1744, 0.835, 0.5876], ["Ga", 0.0063, 0.0089, 0.5869], ["Ga", 0.1772, 0.3401, 0.5862], ["Ga", 0.3355, 0.6697, 0.5832], ["Ga", 0.3355, 0.1674, 0.5867], ["Ga", 0.5083, 0.5074, 0.5866], ["Ga", 0.6778, 0.839, 0.5859], ["Ga", 0.505, 0.0089, 0.5858], ["Ga", 0.6814, 0.341, 0.586], ["Ga", 0.8413, 0.6665, 0.5875], ["Ga", 0.835, 0.1672, 0.5891], ["N", 0.1723, 0.6716, 0.571], ["N", 0.3359, 0.0025, 0.5727], ["N", 0.1734, 0.1727, 0.5727], ["N", 0.342, 0.5058, 0.5723], ["N", 0.5073, 0.8386, 0.5753], ["N", 0.5066, 0.3373, 0.5756], ["N", 0.6766, 0.6714, 0.5739], ["N", 0.838, 0.0042, 0.5726], ["N", 0.6733, 0.1701, 0.5726], ["N", 0.8418, 0.5075, 0.5711], ["N", 0.0061, 0.8379, 0.5757], ["N", 0.0049, 0.3336, 0.575], ["Ga", 0.1667, 0.6676, 0.5312], ["Ga", 0.333, 1.0, 0.5323], ["Ga", 0.1673, 0.1671, 0.5323], ["Ga", 0.3341, 0.4999, 0.5318], ["Ga", 0.5016, 0.8348, 0.5326], ["Ga", 0.5008, 0.3334, 0.5332], ["Ga", 0.6685, 0.6672, 0.5326], ["Ga", 0.8343, 0.0013, 0.5324], ["Ga", 0.6683, 0.1673, 0.5324], ["Ga", 0.834, 0.5011, 0.5315], ["Ga", 0.0008, 0.8337, 0.5335], ["Ga", 0.9999, 0.3322, 0.5331], ["N", 0.0, 0.5, 0.5192], ["N", 0.1667, 0.8333, 0.5192], ["N", 0.0, 0.0, 0.5192], ["N", 0.1667, 0.3333, 0.5192], ["N", 0.3333, 0.6667, 0.5192], ["N", 0.3333, 0.1667, 0.5192], ["N", 0.5, 0.5, 0.5192], ["N", 0.6667, 0.8333, 0.5192], ["N", 0.5, 0.0, 0.5192], ["N", 0.6667, 0.3333, 0.5192], ["N", 0.8333, 0.6667, 0.5192], ["N", 0.8333, 0.1667, 0.5192], ["Ga", 0.0, 0.5, 0.4783], ["Ga", 0.1667, 0.8333, 0.4783], ["Ga", 0.0, 0.0, 0.4783], ["Ga", 0.1667, 0.3333, 0.4783], ["Ga", 0.3333, 0.6667, 0.4783], ["Ga", 0.3333, 0.1667, 0.4783], ["Ga", 0.5, 0.5, 0.4783], ["Ga", 0.6667, 0.8333, 0.4783], ["Ga", 0.5, 0.0, 0.4783], ["Ga", 0.6667, 0.3333, 0.4783], ["Ga", 0.8333, 0.6667, 0.4783], ["Ga", 0.8333, 0.1667, 0.4783], ["N", 0.1667, 0.6667, 0.4649], ["N", 0.3333, 1.0, 0.4649], ["N", 0.1667, 0.1667, 0.4649], ["N", 0.3333, 0.5, 0.4649], ["N", 0.5, 0.8333, 0.4649], ["N", 0.5, 0.3333, 0.4649], ["N", 0.6667, 0.6667, 0.4649], ["N", 0.8333, 1.0, 0.4649], ["N", 0.6667, 0.1667, 0.4649], ["N", 0.8333, 0.5, 0.4649], ["N", 0.0, 0.8333, 0.4649], ["N", 1.0, 0.3333, 0.4649], ["Ga", 0.1667, 0.6667, 0.4239], ["Ga", 0.3333, 1.0, 0.4239], ["Ga", 0.1667, 0.1667, 0.4239], ["Ga", 0.3333, 0.5, 0.4239], ["Ga", 0.5, 0.8333, 0.4239], ["Ga", 0.5, 0.3333, 0.4239], ["Ga", 0.6667, 0.6667, 0.4239], ["Ga", 0.8333, 1.0, 0.4239], ["Ga", 0.6667, 0.1667, 0.4239], ["Ga", 0.8333, 0.5, 0.4239], ["Ga", 0.0, 0.8333, 0.4239], ["Ga", 1.0, 0.3333, 0.4239], ["N", 0.0, 0.5, 0.4105], ["N", 0.1667, 0.8333, 0.4105], ["N", 0.0, 0.0, 0.4105], ["N", 0.1667, 0.3333, 0.4105], ["N", 0.3333, 0.6667, 0.4105], ["N", 0.3333, 0.1667, 0.4105], ["N", 0.5, 0.5, 0.4105], ["N", 0.6667, 0.8333, 0.4105], ["N", 0.5, 0.0, 0.4105], ["N", 0.6667, 0.3333, 0.4105], ["N", 0.8333, 0.6667, 0.4105], ["N", 0.8333, 0.1667, 0.4105], ["Ga", 0.0, 0.5, 0.3696], ["Ga", 0.1667, 0.8333, 0.3696], ["Ga", 0.0, 0.0, 0.3696], ["Ga", 0.1667, 0.3333, 0.3696], ["Ga", 0.3333, 0.6667, 0.3696], ["Ga", 0.3333, 0.1667, 0.3696], ["Ga", 0.5, 0.5, 0.3696], ["Ga", 0.6667, 0.8333, 0.3696], ["Ga", 0.5, 0.0, 0.3696], ["Ga", 0.6667, 0.3333, 0.3696], ["Ga", 0.8333, 0.6667, 0.3696], ["Ga", 0.8333, 0.1667, 0.3696], ["N", 0.1667, 0.6667, 0.3562], ["N", 0.3333, 1.0, 0.3562], ["N", 0.1667, 0.1667, 0.3562], ["N", 0.3333, 0.5, 0.3562], ["N", 0.5, 0.8333, 0.3562], ["N", 0.5, 0.3333, 0.3562], ["N", 0.6667, 0.6667, 0.3562], ["N", 0.8333, 1.0, 0.3562], ["N", 0.6667, 0.1667, 0.3562], ["N", 0.8333, 0.5, 0.3562], ["N", 0.0, 0.8333, 0.3562], ["N", 1.0, 0.3333, 0.3562], ["H", 0.3333, 1.0, 0.3349], ["H", 0.1667, 0.1667, 0.3349], ["H", 0.3333, 0.5, 0.3349], ["H", 0.5, 0.8333, 0.3349], ["H", 0.6667, 0.6667, 0.3349], ["H", 0.6667, 0.1667, 0.3349], ["H", 0.8333, 0.5, 0.3349], ["H", 0.0, 0.8333, 0.3349], ["H", 1.0, 0.3333, 0.3349], ["Ga", 0.003, 0.4992, 0.9994], ["Ga", 0.1635, 0.8418, 0.9976], ["Ga", 0.9977, 0.9949, 0.006], ["Ga", 0.1678, 0.337, 0.0043], ["Ga", 0.3386, 0.6767, 0.998], ["Ga", 0.3351, 0.17, 0.001], ["Ga", 0.4946, 0.5028, 0.003], ["Ga", 0.6613, 0.8305, 0.9982], ["Ga", 0.5062, 0.0019, 0.9969], ["Ga", 0.6649, 0.3323, 0.9969], ["Ga", 0.8195, 0.6592, 0.0002], ["Ga", 0.8388, 0.1692, 0.0002], ["N", 0.1663, 0.6733, 0.0104], ["N", 0.3368, 0.0034, 0.0116], ["N", 0.1656, 0.1646, 0.0141], ["N", 0.3311, 0.5074, 0.0146], ["N", 0.4998, 0.8379, 0.0142], ["N", 0.4997, 0.3341, 0.014], ["N", 0.6618, 0.6671, 0.015], ["N", 0.8324, 0.9995, 0.013], ["N", 0.671, 0.1707, 0.0116], ["N", 0.834, 0.4983, 0.0116], ["N", 0.99, 0.8245, 0.0138], ["N", 0.0005, 0.3354, 0.0152], ["Ga", 0.1674, 0.6678, 0.053], ["Ga", 0.3348, 0.9999, 0.0534], ["Ga", 0.1677, 0.1669, 0.0556], ["Ga", 0.3342, 0.5029, 0.0551], ["Ga", 0.5, 0.834, 0.0539], ["Ga", 0.501, 0.3334, 0.0545], ["Ga", 0.6666, 0.6678, 0.0549], ["Ga", 0.8309, 0.9993, 0.0546], ["Ga", 0.6663, 0.167, 0.0532], ["Ga", 0.8332, 0.4991, 0.0534], ["Ga", 0.9988, 0.8302, 0.0549], ["Ga", 0.9992, 0.3337, 0.0553], ["N", 0.0, 0.5, 0.0677], ["N", 0.1667, 0.8333, 0.0677], ["N", 0.0, 0.0, 0.0677], ["N", 0.1667, 0.3333, 0.0677], ["N", 0.3333, 0.6667, 0.0677], ["N", 0.3333, 0.1667, 0.0677], ["N", 0.5, 0.5, 0.0677], ["N", 0.6667, 0.8333, 0.0677], ["N", 0.5, 0.0, 0.0677], ["N", 0.6667, 0.3333, 0.0677], ["N", 0.8333, 0.6667, 0.0677], ["N", 0.8333, 0.1667, 0.0677], ["Ga", 0.0, 0.5, 0.1087], ["Ga", 0.1667, 0.8333, 0.1087], ["Ga", 0.0, 0.0, 0.1087], ["Ga", 0.1667, 0.3333, 0.1087], ["Ga", 0.3333, 0.6667, 0.1087], ["Ga", 0.3333, 0.1667, 0.1087], ["Ga", 0.5, 0.5, 0.1087], ["Ga", 0.6667, 0.8333, 0.1087], ["Ga", 0.5, 0.0, 0.1087], ["Ga", 0.6667, 0.3333, 0.1087], ["Ga", 0.8333, 0.6667, 0.1087], ["Ga", 0.8333, 0.1667, 0.1087], ["N", 0.1667, 0.6667, 0.122], ["N", 0.3333, 1.0, 0.122], ["N", 0.1667, 0.1667, 0.122], ["N", 0.3333, 0.5, 0.122], ["N", 0.5, 0.8333, 0.122], ["N", 0.5, 0.3333, 0.122], ["N", 0.6667, 0.6667, 0.122], ["N", 0.8333, 1.0, 0.122], ["N", 0.6667, 0.1667, 0.122], ["N", 0.8333, 0.5, 0.122], ["N", 0.0, 0.8333, 0.122], ["N", 1.0, 0.3333, 0.122], ["Ga", 0.1667, 0.6667, 0.163], ["Ga", 0.3333, 1.0, 0.163], ["Ga", 0.1667, 0.1667, 0.163], ["Ga", 0.3333, 0.5, 0.163], ["Ga", 0.5, 0.8333, 0.163], ["Ga", 0.5, 0.3333, 0.163], ["Ga", 0.6667, 0.6667, 0.163], ["Ga", 0.8333, 1.0, 0.163], ["Ga", 0.6667, 0.1667, 0.163], ["Ga", 0.8333, 0.5, 0.163], ["Ga", 0.0, 0.8333, 0.163], ["Ga", 1.0, 0.3333, 0.163], ["N", 0.0, 0.5, 0.1764], ["N", 0.1667, 0.8333, 0.1764], ["N", 0.0, 0.0, 0.1764], ["N", 0.1667, 0.3333, 0.1764], ["N", 0.3333, 0.6667, 0.1764], ["N", 0.3333, 0.1667, 0.1764], ["N", 0.5, 0.5, 0.1764], ["N", 0.6667, 0.8333, 0.1764], ["N", 0.5, 0.0, 0.1764], ["N", 0.6667, 0.3333, 0.1764], ["N", 0.8333, 0.6667, 0.1764], ["N", 0.8333, 0.1667, 0.1764], ["Ga", 0.0, 0.5, 0.2173], ["Ga", 0.1667, 0.8333, 0.2173], ["Ga", 0.0, 0.0, 0.2173], ["Ga", 0.1667, 0.3333, 0.2173], ["Ga", 0.3333, 0.6667, 0.2173], ["Ga", 0.3333, 0.1667, 0.2173], ["Ga", 0.5, 0.5, 0.2173], ["Ga", 0.6667, 0.8333, 0.2173], ["Ga", 0.5, 0.0, 0.2173], ["Ga", 0.6667, 0.3333, 0.2173], ["Ga", 0.8333, 0.6667, 0.2173], ["Ga", 0.8333, 0.1667, 0.2173], ["N", 0.1667, 0.6667, 0.2307], ["N", 0.3333, 1.0, 0.2307], ["N", 0.1667, 0.1667, 0.2307], ["N", 0.3333, 0.5, 0.2307], ["N", 0.5, 0.8333, 0.2307], ["N", 0.5, 0.3333, 0.2307], ["N", 0.6667, 0.6667, 0.2307], ["N", 0.8333, 1.0, 0.2307], ["N", 0.6667, 0.1667, 0.2307], ["N", 0.8333, 0.5, 0.2307], ["N", 0.0, 0.8333, 0.2307], ["N", 1.0, 0.3333, 0.2307], ["H", 0.3333, 1.0, 0.252], ["H", 0.1667, 0.1667, 0.252], ["H", 0.3333, 0.5, 0.252], ["H", 0.5, 0.8333, 0.252], ["H", 0.6667, 0.6667, 0.252], ["H", 0.6667, 0.1667, 0.252], ["H", 0.8333, 0.5, 0.252], ["H", 0.0, 0.8333, 0.252], ["H", 1.0, 0.3333, 0.252], ["P", 0.3587, 0.5155, 0.8502], ["N", 0.1819, 0.3457, 0.964], ["O", 0.7847, 0.1192, 0.7297], ["N", 0.5248, 0.9872, 0.9582], ["O", 0.1115, 0.3745, 0.7687], ["O", 0.1834, 0.2448, 0.6738], ["O", 0.7334, 0.6618, 0.8435], ["Al", 0.6219, 0.695, 0.6491], ["O", 0.2718, 0.5465, 0.8287], ["N", 0.469, 0.0996, 0.7162], ["P", 0.5147, 0.8326, 0.9483], ["O", 0.23, 0.3824, 0.8666], ["Al", 0.9907, 0.9786, 0.8897], ["O", 0.3861, 0.0258, 0.8647], ["O", 0.806, 0.1892, 0.8096], ["N", 0.0006, 0.0544, 0.6248], ["Al", 0.1293, 0.2641, 0.7057], ["O", 0.7788, 0.4593, 0.8431], ["N", 0.6283, 0.1752, 0.7609], ["O", 0.2939, 0.0359, 0.675], ["O", 0.2048, 0.7142, 0.7931], ["Al", 0.2834, 0.0749, 0.7892], ["Al", 0.3503, 0.5241, 0.6412], ["Al", 0.8733, 0.8658, 0.6929], ["N", 0.791, 0.1133, 0.6286], ["P", 0.3581, 0.9798, 0.6963], ["Al", 0.6665, 0.3482, 0.9195], ["O", 0.2628, 0.5937, 0.7397], ["Al", 0.1494, 0.6051, 0.8247], ["P", 0.7857, 0.5807, 0.8254], ["Al", 0.2083, 0.2441, 0.8934], ["N", 0.3592, 0.9839, 0.7682], ["O", 0.1562, 0.7172, 0.85], ["O", 0.3454, 0.2084, 0.8837], ["O", 0.1073, 0.0753, 0.917], ["O", 0.3131, 0.3625, 0.9196], ["O", 0.0524, 0.1421, 0.8727], ["P", 0.8554, 0.025, 0.7357], ["Al", 0.9681, 0.3086, 0.7933], ["P", 0.7605, 0.2404, 0.7421], ["O", 0.0308, 0.5866, 0.7223], ["Al", 0.6752, 0.0441, 0.8287], ["P", 0.4174, 0.6842, 0.7429], ["Al", 0.2022, 0.0302, 0.9398], ["O", 0.7162, 0.7135, 0.6797], ["O", 0.0071, 0.8745, 0.8651], ["O", 0.0328, 0.3152, 0.9193], ["N", 0.2191, 0.8255, 0.6264], ["Al", 0.4449, 0.3861, 0.7391], ["O", 0.2869, 0.6293, 0.6222], ["Al", 0.0751, 0.8097, 0.8411], ["Al", 0.8053, 0.8422, 0.8497], ["O", 0.6705, 0.5007, 0.8023], ["Al", 0.5968, 0.2816, 0.6998], ["N", 0.7576, 0.3542, 0.6219], ["N", 0.7652, 0.876, 0.7223], ["O", 0.0603, 0.3839, 0.7067], ["O", 0.9967, 0.8202, 0.6968], ["O", 0.4252, 0.9184, 0.675], ["Al", 0.5813, 0.0443, 0.9223], ["P", 0.3837, 0.0989, 0.8913], ["Al", 0.0736, 0.7714, 0.7885], ["O", 0.8898, 0.9372, 0.8202], ["O", 0.5996, 0.218, 0.6678], ["O", 0.5356, 0.1725, 0.9059], ["O", 0.9299, 0.2976, 0.8624], ["N", 0.4697, 0.4698, 0.9628], ["Al", 0.6013, 0.7229, 0.7058], ["O", 0.0274, 0.4606, 0.9611], ["Al", 0.4888, 0.3905, 0.8065], ["O", 0.7406, 0.0951, 0.903], ["O", 0.8179, 0.375, 0.907], ["O", 0.4534, 0.6293, 0.8686], ["Al", 0.3409, 0.0077, 0.6408], ["O", 0.6508, 0.1791, 0.846], ["Al", 0.4796, 0.1033, 0.8335], ["O", 0.2893, 0.1274, 0.6249], ["O", 0.4962, 0.966, 0.8152], ["P", 0.8649, 0.5001, 0.6359], ["Al", 0.0686, 0.7681, 0.7227], ["Al", 0.1748, 0.1852, 0.6407], ["O", 0.4046, 0.4114, 0.7764], ["N", 0.0241, 0.5508, 0.6231], ["O", 0.1703, 0.929, 0.811], ["O", 0.1632, 0.1325, 0.7804], ["O", 0.307, 0.2, 0.9589], ["O", 0.2949, 0.9953, 0.9138], ["Al", 0.6693, 0.1811, 0.6399], ["Al", 0.3665, 0.7398, 0.6832], ["O", 0.5518, 0.4011, 0.7117], ["P", 0.6221, 0.4866, 0.9513], ["O", 0.6839, 0.9252, 0.8517], ["O", 0.728, 0.849, 0.6263], ["O", 0.5005, 0.6061, 0.7355], ["O", 0.4235, 0.2003, 0.8127], ["Al", 0.994, 0.0594, 0.7974], ["N", 0.9388, 0.6838, 0.8145], ["N", 0.4601, 0.6546, 0.6695], ["O", 0.0461, 0.8077, 0.7558], ["O", 0.4215, 0.2216, 0.7559], ["O", 0.8876, 0.0447, 0.7673], ["O", 0.8286, 0.6158, 0.6268], ["O", 0.7591, 0.3186, 0.716], ["O", 0.2626, 0.3213, 0.7315], ["O", 0.8935, 0.3454, 0.7588], ["O", 0.132, 0.9074, 0.965], ["Al", 0.8252, 0.3298, 0.837], ["O", 0.5135, 0.5605, 0.6243], ["O", 0.2525, 0.8513, 0.7126], ["O", 0.9924, 0.4445, 0.8162], ["O", 0.2343, 0.3572, 0.6243], ["O", 0.8816, 0.4901, 0.6678], ["O", 0.744, 0.6212, 0.9633], ["O", 0.0548, 0.2296, 0.8138], ["O", 0.4685, 0.7843, 0.7165], ["Al", 0.3806, 0.8549, 0.7882], ["P", 0.8509, 0.0136, 0.6381], ["Al", 0.224, 0.307, 0.7683], ["O", 0.9961, 0.1009, 0.7196], ["Al", 0.6691, 0.9121, 0.8901], ["Al", 0.0765, 0.4669, 0.7409], ["P", 0.4707, 0.1125, 0.7506], ["O", 0.6207, 0.4821, 0.9189], ["N", 0.6369, 0.3504, 0.9584], ["Al", 0.0632, 0.2689, 0.8495], ["P", 0.3192, 0.3498, 0.9507], ["O", 0.4625, 0.7708, 0.7694], ["N", 0.1834, 0.6358, 0.669], ["O", 0.8541, 0.988, 0.6693], ["P", 0.1741, 0.6703, 0.6368], ["O", 0.422, 0.44, 0.8339], ["O", 0.368, 0.71, 0.9595], ["O", 0.809, 0.8792, 0.8885], ["N", 0.6448, 0.8234, 0.9601], ["Al", 0.0241, 0.5109, 0.6893], ["N", 0.5229, 0.8589, 0.9144], ["Al", 0.8789, 0.268, 0.8979], ["O", 0.9093, 0.1976, 0.963], ["O", 0.5045, 0.0601, 0.6229], ["P", 0.035, 0.3321, 0.9512]]}, "structure_after_r2scan": {"lattice_angstrom": [[9.567, 5.524, 0.0], [-9.567, 5.524, 0.0], [0.0, 0.0, 47.806]], "sites_fractional": [["Ga", 0.0036, 0.5014, 0.5844], ["Ga", 0.1718, 0.8314, 0.5883], ["Ga", 0.002, 0.0045, 0.5875], ["Ga", 0.174, 0.3356, 0.5869], ["Ga", 0.3316, 0.6655, 0.5838], ["Ga", 0.332, 0.163, 0.5877], ["Ga", 0.5047, 0.5044, 0.587], ["Ga", 0.6744, 0.8352, 0.5863], ["Ga", 0.5012, 0.0045, 0.5862], ["Ga", 0.6772, 0.3368, 0.5865], ["Ga", 0.8379, 0.6624, 0.5879], ["Ga", 0.8309, 0.1629, 0.5899], ["N", 0.1692, 0.6681, 0.5713], ["N", 0.3329, 0.9992, 0.573], ["N", 0.1702, 0.1685, 0.5731], ["N", 0.3382, 0.502, 0.5726], ["N", 0.5038, 0.8344, 0.5754], ["N", 0.503, 0.334, 0.5759], ["N", 0.6738, 0.6681, 0.5741], ["N", 0.8345, 0.0009, 0.5728], ["N", 0.6701, 0.1665, 0.5729], ["N", 0.8383, 0.5031, 0.5713], ["N", 0.0031, 0.8341, 0.5759], ["N", 0.0018, 0.3299, 0.5753], ["Ga", 0.1665, 0.6675, 0.5315], ["Ga", 0.3327, 0.9997, 0.5326], ["Ga", 0.1671, 0.1667, 0.5327], ["Ga", 0.3336, 0.4995, 0.5321], ["Ga", 0.5011, 0.8343, 0.5329], ["Ga", 0.5002, 0.3329, 0.5335], ["Ga", 0.6682, 0.6669, 0.5328], ["Ga", 0.8339, 0.001, 0.5326], ["Ga", 0.668, 0.1669, 0.5327], ["Ga", 0.8337, 0.5007, 0.5317], ["Ga", 0.0005, 0.8333, 0.5338], ["Ga", 0.9996, 0.3316, 0.5334], ["N", 0.0, 0.5, 0.5192], ["N", 0.1667, 0.8333, 0.5192], ["N", 0.0, 0.0, 0.5192], ["N", 0.1667, 0.3333, 0.5192], ["N", 0.3333, 0.6667, 0.5192], ["N", 0.3333, 0.1667, 0.5192], ["N", 0.5, 0.5, 0.5192], ["N", 0.6667, 0.8333, 0.5192], ["N", 0.5, 0.0, 0.5192], ["N", 0.6667, 0.3333, 0.5192], ["N", 0.8333, 0.6667, 0.5192], ["N", 0.8333, 0.1667, 0.5192], ["Ga", 0.0, 0.5, 0.4783], ["Ga", 0.1667, 0.8333, 0.4783], ["Ga", 0.0, 0.0, 0.4783], ["Ga", 0.1667, 0.3333, 0.4783], ["Ga", 0.3333, 0.6667, 0.4783], ["Ga", 0.3333, 0.1667, 0.4783], ["Ga", 0.5, 0.5, 0.4783], ["Ga", 0.6667, 0.8333, 0.4783], ["Ga", 0.5, 0.0, 0.4783], ["Ga", 0.6667, 0.3333, 0.4783], ["Ga", 0.8333, 0.6667, 0.4783], ["Ga", 0.8333, 0.1667, 0.4783], ["N", 0.1667, 0.6667, 0.4649], ["N", 0.3333, 1.0, 0.4649], ["N", 0.1667, 0.1667, 0.4649], ["N", 0.3333, 0.5, 0.4649], ["N", 0.5, 0.8333, 0.4649], ["N", 0.5, 0.3333, 0.4649], ["N", 0.6667, 0.6667, 0.4649], ["N", 0.8333, 1.0, 0.4649], ["N", 0.6667, 0.1667, 0.4649], ["N", 0.8333, 0.5, 0.4649], ["N", 0.0, 0.8333, 0.4649], ["N", 1.0, 0.3333, 0.4649], ["Ga", 0.1667, 0.6667, 0.4239], ["Ga", 0.3333, 1.0, 0.4239], ["Ga", 0.1667, 0.1667, 0.4239], ["Ga", 0.3333, 0.5, 0.4239], ["Ga", 0.5, 0.8333, 0.4239], ["Ga", 0.5, 0.3333, 0.4239], ["Ga", 0.6667, 0.6667, 0.4239], ["Ga", 0.8333, 1.0, 0.4239], ["Ga", 0.6667, 0.1667, 0.4239], ["Ga", 0.8333, 0.5, 0.4239], ["Ga", 0.0, 0.8333, 0.4239], ["Ga", 1.0, 0.3333, 0.4239], ["N", 0.0, 0.5, 0.4105], ["N", 0.1667, 0.8333, 0.4105], ["N", 0.0, 0.0, 0.4105], ["N", 0.1667, 0.3333, 0.4105], ["N", 0.3333, 0.6667, 0.4105], ["N", 0.3333, 0.1667, 0.4105], ["N", 0.5, 0.5, 0.4105], ["N", 0.6667, 0.8333, 0.4105], ["N", 0.5, 0.0, 0.4105], ["N", 0.6667, 0.3333, 0.4105], ["N", 0.8333, 0.6667, 0.4105], ["N", 0.8333, 0.1667, 0.4105], ["Ga", 0.0, 0.5, 0.3696], ["Ga", 0.1667, 0.8333, 0.3696], ["Ga", 0.0, 0.0, 0.3696], ["Ga", 0.1667, 0.3333, 0.3696], ["Ga", 0.3333, 0.6667, 0.3696], ["Ga", 0.3333, 0.1667, 0.3696], ["Ga", 0.5, 0.5, 0.3696], ["Ga", 0.6667, 0.8333, 0.3696], ["Ga", 0.5, 0.0, 0.3696], ["Ga", 0.6667, 0.3333, 0.3696], ["Ga", 0.8333, 0.6667, 0.3696], ["Ga", 0.8333, 0.1667, 0.3696], ["N", 0.1667, 0.6667, 0.3562], ["N", 0.3333, 1.0, 0.3562], ["N", 0.1667, 0.1667, 0.3562], ["N", 0.3333, 0.5, 0.3562], ["N", 0.5, 0.8333, 0.3562], ["N", 0.5, 0.3333, 0.3562], ["N", 0.6667, 0.6667, 0.3562], ["N", 0.8333, 1.0, 0.3562], ["N", 0.6667, 0.1667, 0.3562], ["N", 0.8333, 0.5, 0.3562], ["N", 0.0, 0.8333, 0.3562], ["N", 1.0, 0.3333, 0.3562], ["H", 0.3333, 1.0, 0.3349], ["H", 0.1667, 0.1667, 0.3349], ["H", 0.3333, 0.5, 0.3349], ["H", 0.5, 0.8333, 0.3349], ["H", 0.6667, 0.6667, 0.3349], ["H", 0.6667, 0.1667, 0.3349], ["H", 0.8333, 0.5, 0.3349], ["H", 0.0, 0.8333, 0.3349], ["H", 1.0, 0.3333, 0.3349], ["Ga", 0.0002, 0.4969, 0.9993], ["Ga", 0.1572, 0.8419, 0.9999], ["Ga", 0.0039, 0.9893, 0.0008], ["Ga", 0.1654, 0.3355, 0.0039], ["Ga", 0.3372, 0.6768, 0.9982], ["Ga", 0.3329, 0.1713, 0.0008], ["Ga", 0.4921, 0.5031, 0.0023], ["Ga", 0.6604, 0.8288, 0.9975], ["Ga", 0.5051, 0.0, 0.9967], ["Ga", 0.6615, 0.3294, 0.9969], ["Ga", 0.8157, 0.6549, 0.0007], ["Ga", 0.8378, 0.1653, 0.0], ["N", 0.1639, 0.6724, 0.0105], ["N", 0.334, 0.0032, 0.0114], ["N", 0.164, 0.1641, 0.0138], ["N", 0.3289, 0.5067, 0.0145], ["N", 0.4991, 0.8373, 0.0144], ["N", 0.4979, 0.3343, 0.0138], ["N", 0.6591, 0.6647, 0.015], ["N", 0.8367, 0.9966, 0.0116], ["N", 0.67, 0.1686, 0.0117], ["N", 0.8313, 0.4947, 0.0118], ["N", 0.9841, 0.8179, 0.0152], ["N", 0.9989, 0.334, 0.0152], ["Ga", 0.1669, 0.6675, 0.053], ["Ga", 0.335, 0.0005, 0.0534], ["Ga", 0.1664, 0.1659, 0.0548], ["Ga", 0.3339, 0.5025, 0.0549], ["Ga", 0.5002, 0.8341, 0.0539], ["Ga", 0.5005, 0.3335, 0.0543], ["Ga", 0.666, 0.6676, 0.0548], ["Ga", 0.8329, 0.9986, 0.0533], ["Ga", 0.6666, 0.1669, 0.0531], ["Ga", 0.8329, 0.4989, 0.0533], ["Ga", 0.9975, 0.8308, 0.0552], ["Ga", 0.999, 0.3333, 0.0551], ["N", 0.0, 0.5, 0.0677], ["N", 0.1667, 0.8333, 0.0677], ["N", 0.0, 0.0, 0.0677], ["N", 0.1667, 0.3333, 0.0677], ["N", 0.3333, 0.6667, 0.0677], ["N", 0.3333, 0.1667, 0.0677], ["N", 0.5, 0.5, 0.0677], ["N", 0.6667, 0.8333, 0.0677], ["N", 0.5, 0.0, 0.0677], ["N", 0.6667, 0.3333, 0.0677], ["N", 0.8333, 0.6667, 0.0677], ["N", 0.8333, 0.1667, 0.0677], ["Ga", 0.0, 0.5, 0.1087], ["Ga", 0.1667, 0.8333, 0.1087], ["Ga", 0.0, 0.0, 0.1087], ["Ga", 0.1667, 0.3333, 0.1087], ["Ga", 0.3333, 0.6667, 0.1087], ["Ga", 0.3333, 0.1667, 0.1087], ["Ga", 0.5, 0.5, 0.1087], ["Ga", 0.6667, 0.8333, 0.1087], ["Ga", 0.5, 0.0, 0.1087], ["Ga", 0.6667, 0.3333, 0.1087], ["Ga", 0.8333, 0.6667, 0.1087], ["Ga", 0.8333, 0.1667, 0.1087], ["N", 0.1667, 0.6667, 0.122], ["N", 0.3333, 1.0, 0.122], ["N", 0.1667, 0.1667, 0.122], ["N", 0.3333, 0.5, 0.122], ["N", 0.5, 0.8333, 0.122], ["N", 0.5, 0.3333, 0.122], ["N", 0.6667, 0.6667, 0.122], ["N", 0.8333, 1.0, 0.122], ["N", 0.6667, 0.1667, 0.122], ["N", 0.8333, 0.5, 0.122], ["N", 0.0, 0.8333, 0.122], ["N", 1.0, 0.3333, 0.122], ["Ga", 0.1667, 0.6667, 0.163], ["Ga", 0.3333, 1.0, 0.163], ["Ga", 0.1667, 0.1667, 0.163], ["Ga", 0.3333, 0.5, 0.163], ["Ga", 0.5, 0.8333, 0.163], ["Ga", 0.5, 0.3333, 0.163], ["Ga", 0.6667, 0.6667, 0.163], ["Ga", 0.8333, 1.0, 0.163], ["Ga", 0.6667, 0.1667, 0.163], ["Ga", 0.8333, 0.5, 0.163], ["Ga", 0.0, 0.8333, 0.163], ["Ga", 1.0, 0.3333, 0.163], ["N", 0.0, 0.5, 0.1764], ["N", 0.1667, 0.8333, 0.1764], ["N", 0.0, 0.0, 0.1764], ["N", 0.1667, 0.3333, 0.1764], ["N", 0.3333, 0.6667, 0.1764], ["N", 0.3333, 0.1667, 0.1764], ["N", 0.5, 0.5, 0.1764], ["N", 0.6667, 0.8333, 0.1764], ["N", 0.5, 0.0, 0.1764], ["N", 0.6667, 0.3333, 0.1764], ["N", 0.8333, 0.6667, 0.1764], ["N", 0.8333, 0.1667, 0.1764], ["Ga", 0.0, 0.5, 0.2173], ["Ga", 0.1667, 0.8333, 0.2173], ["Ga", 0.0, 0.0, 0.2173], ["Ga", 0.1667, 0.3333, 0.2173], ["Ga", 0.3333, 0.6667, 0.2173], ["Ga", 0.3333, 0.1667, 0.2173], ["Ga", 0.5, 0.5, 0.2173], ["Ga", 0.6667, 0.8333, 0.2173], ["Ga", 0.5, 0.0, 0.2173], ["Ga", 0.6667, 0.3333, 0.2173], ["Ga", 0.8333, 0.6667, 0.2173], ["Ga", 0.8333, 0.1667, 0.2173], ["N", 0.1667, 0.6667, 0.2307], ["N", 0.3333, 1.0, 0.2307], ["N", 0.1667, 0.1667, 0.2307], ["N", 0.3333, 0.5, 0.2307], ["N", 0.5, 0.8333, 0.2307], ["N", 0.5, 0.3333, 0.2307], ["N", 0.6667, 0.6667, 0.2307], ["N", 0.8333, 1.0, 0.2307], ["N", 0.6667, 0.1667, 0.2307], ["N", 0.8333, 0.5, 0.2307], ["N", 0.0, 0.8333, 0.2307], ["N", 1.0, 0.3333, 0.2307], ["H", 0.3333, 1.0, 0.252], ["H", 0.1667, 0.1667, 0.252], ["H", 0.3333, 0.5, 0.252], ["H", 0.5, 0.8333, 0.252], ["H", 0.6667, 0.6667, 0.252], ["H", 0.6667, 0.1667, 0.252], ["H", 0.8333, 0.5, 0.252], ["H", 0.0, 0.8333, 0.252], ["H", 1.0, 0.3333, 0.252], ["P", 0.3365, 0.4957, 0.849], ["N", 0.1788, 0.3498, 0.9636], ["O", 0.7722, 0.1075, 0.728], ["N", 0.5243, 0.9846, 0.9585], ["O", 0.0851, 0.35, 0.7685], ["O", 0.1687, 0.2333, 0.6744], ["O", 0.7046, 0.6407, 0.8442], ["Al", 0.6112, 0.6897, 0.6496], ["O", 0.2469, 0.5171, 0.8265], ["N", 0.4388, 0.0878, 0.7171], ["P", 0.5103, 0.8268, 0.9486], ["O", 0.2088, 0.3682, 0.8666], ["Al", 0.9772, 0.9629, 0.8881], ["O", 0.3634, 0.0032, 0.8679], ["O", 0.7789, 0.1685, 0.81], ["N", 0.9932, 0.0464, 0.6255], ["Al", 0.1106, 0.2463, 0.7065], ["O", 0.7557, 0.4405, 0.8452], ["N", 0.605, 0.1367, 0.7607], ["O", 0.2684, 0.0194, 0.6755], ["O", 0.1785, 0.6925, 0.7929], ["Al", 0.2545, 0.0494, 0.7921], ["Al", 0.3419, 0.5165, 0.6419], ["Al", 0.8567, 0.8538, 0.694], ["N", 0.7862, 0.1101, 0.6295], ["P", 0.3307, 0.9649, 0.6975], ["Al", 0.6508, 0.3364, 0.9198], ["O", 0.2414, 0.573, 0.7407], ["Al", 0.1268, 0.5791, 0.8237], ["P", 0.7607, 0.5597, 0.8269], ["Al", 0.1904, 0.2329, 0.8932], ["N", 0.3333, 0.9722, 0.7689], ["O", 0.1346, 0.6833, 0.8504], ["O", 0.3266, 0.1917, 0.8854], ["O", 0.0836, 0.0701, 0.9173], ["O", 0.3026, 0.3574, 0.9186], ["O", 0.0375, 0.1267, 0.8715], ["P", 0.8356, 0.0091, 0.7357], ["Al", 0.9394, 0.2853, 0.7928], ["P", 0.7357, 0.2175, 0.7418], ["O", 0.0123, 0.5696, 0.723], ["Al", 0.6439, 0.0268, 0.8283], ["P", 0.3954, 0.6676, 0.7436], ["Al", 0.1808, 0.0345, 0.9408], ["O", 0.7025, 0.7028, 0.68], ["O", 0.0332, 0.8658, 0.8716], ["O", 0.0249, 0.3127, 0.9189], ["N", 0.2124, 0.8178, 0.627], ["Al", 0.4264, 0.3737, 0.7398], ["O", 0.2776, 0.6206, 0.6226], ["Al", 0.0583, 0.7828, 0.8445], ["Al", 0.7564, 0.8183, 0.8474], ["O", 0.6477, 0.4768, 0.8036], ["Al", 0.5685, 0.2663, 0.7], ["N", 0.7463, 0.3475, 0.6229], ["N", 0.7436, 0.8593, 0.7228], ["O", 0.0424, 0.3675, 0.7069], ["O", 0.9777, 0.8057, 0.6986], ["O", 0.4036, 0.9082, 0.676], ["Al", 0.5753, 0.0369, 0.9225], ["P", 0.3626, 0.0817, 0.8938], ["Al", 0.0459, 0.7488, 0.7906], ["O", 0.8692, 0.9161, 0.8213], ["O", 0.5759, 0.2027, 0.6678], ["O", 0.5181, 0.1577, 0.907], ["O", 0.9104, 0.2825, 0.8622], ["N", 0.4647, 0.4694, 0.9622], ["Al", 0.5826, 0.7058, 0.7061], ["O", 0.0185, 0.4574, 0.961], ["Al", 0.4649, 0.3676, 0.8067], ["O", 0.7326, 0.084, 0.9026], ["O", 0.8019, 0.3582, 0.9086], ["O", 0.4314, 0.6159, 0.8661], ["Al", 0.3366, 0.999, 0.6427], ["O", 0.624, 0.1608, 0.8465], ["Al", 0.4489, 0.0808, 0.8359], ["O", 0.285, 0.1204, 0.6258], ["O", 0.4639, 0.9461, 0.8162], ["P", 0.857, 0.4937, 0.6363], ["Al", 0.0451, 0.7497, 0.7245], ["Al", 0.168, 0.1758, 0.6416], ["O", 0.3798, 0.3943, 0.7775], ["N", 0.0156, 0.5429, 0.6234], ["O", 0.1493, 0.9032, 0.8134], ["O", 0.1404, 0.1109, 0.7816], ["O", 0.3002, 0.2025, 0.9584], ["O", 0.2761, 0.9879, 0.9179], ["Al", 0.6589, 0.1742, 0.6409], ["Al", 0.3538, 0.7308, 0.6839], ["O", 0.526, 0.3898, 0.7107], ["P", 0.6169, 0.4835, 0.9511], ["O", 0.6512, 0.906, 0.8511], ["O", 0.7193, 0.8444, 0.6268], ["O", 0.4803, 0.5907, 0.7363], ["O", 0.3943, 0.1777, 0.8147], ["Al", 0.968, 0.0387, 0.7978], ["N", 0.915, 0.6656, 0.8172], ["N", 0.4492, 0.6473, 0.6701], ["O", 0.0167, 0.7824, 0.7578], ["O", 0.4299, 0.2259, 0.7576], ["O", 0.864, 0.0289, 0.7675], ["O", 0.823, 0.6105, 0.627], ["O", 0.7273, 0.2987, 0.7169], ["O", 0.2419, 0.2995, 0.7325], ["O", 0.8676, 0.3238, 0.7586], ["O", 0.1054, 0.9375, 0.9706], ["Al", 0.8012, 0.3113, 0.8371], ["O", 0.5057, 0.5571, 0.6245], ["O", 0.229, 0.8359, 0.714], ["O", 0.9654, 0.4228, 0.8154], ["O", 0.2285, 0.349, 0.625], ["O", 0.8727, 0.4821, 0.6681], ["O", 0.7402, 0.6149, 0.9638], ["O", 0.0271, 0.208, 0.8136], ["O", 0.4467, 0.7682, 0.7173], ["Al", 0.3526, 0.8381, 0.7882], ["P", 0.8437, 0.0072, 0.6388], ["Al", 0.201, 0.2862, 0.7692], ["O", 0.9785, 0.0811, 0.7202], ["Al", 0.6562, 0.9023, 0.8899], ["Al", 0.0544, 0.4473, 0.7414], ["P", 0.451, 0.0991, 0.7517], ["O", 0.6152, 0.4774, 0.9189], ["N", 0.6276, 0.3452, 0.9587], ["Al", 0.0426, 0.2527, 0.849], ["P", 0.3141, 0.3517, 0.9497], ["O", 0.4382, 0.7552, 0.77], ["N", 0.1722, 0.6255, 0.6694], ["O", 0.8441, 0.9792, 0.6698], ["P", 0.1654, 0.6616, 0.6373], ["O", 0.4007, 0.416, 0.8349], ["O", 0.3599, 0.7101, 0.9601], ["O", 0.794, 0.8652, 0.8849], ["N", 0.6329, 0.8066, 0.9601], ["Al", 0.0135, 0.5001, 0.6898], ["N", 0.5141, 0.8506, 0.9148], ["Al", 0.8679, 0.2586, 0.898], ["O", 0.9073, 0.1956, 0.963], ["O", 0.4976, 0.0489, 0.6235], ["P", 0.0296, 0.3314, 0.9508]]}, "definitions": "The barrier for holes is the channel's valence edge less the insulator's, and that for electrons is the insulator's conduction edge less the channel's. By our own rule, the glass's valence edge passes over one filled level for every 20 anions, which in oxides usually puts it 0.2 to 0.7 eV under the highest, and with nitrogen can put it further. Its conduction edge passes over up to as many empty levels that are spread over fewer than ten atoms.", "run_times": ["r²SCAN and HSE06 on the channel's crystal (4 atoms): 11 s on 16 vCPUs (Intel Xeon).", "melt, quench and vibrations of the glass with PET-MAD, 6 runs (124 atoms): 2,501 to 3,878 s each on 4 vCPUs (AMD EPYC).", "r²SCAN relaxation of the glass in the DFT code, with no result: 490 s on 16 vCPUs (AMD EPYC).", "r²SCAN relaxation of the glass in the DFT code, 5 runs (124 atoms): 137 to 639 s each on 16 vCPUs (AMD EPYC, Intel Xeon).", "levels of the glass in the DFT code, once with HSE06 and twice with dielectric-dependent PBE0, 5 runs (124 atoms): 275 to 409 s each on 16 vCPUs (AMD EPYC, Intel Xeon).", "melt and quench of the insulator on the channel with PET-MAD, 10 runs (308 atoms): 1,383 to 1,779 s each on 16 vCPUs (AMD EPYC, Intel Xeon).", "r²SCAN relaxation of the stack in the DFT code, 10 runs (398 atoms): 393 to 882 s each on 16 vCPUs (AMD EPYC, Intel Xeon)."]}